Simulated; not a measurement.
{"formula": "AgCuIn2S4", "space_group": "I-42m", "property": "point defect", "of": {"defect": "interstitial S"}, "method": {"name": "r²SCAN supercell at one k-point, searched from several starting structures in PBEsol, corrected for its size, and set against HSE06's band edges", "program": "VASP 6.6.1, with our DFT code for the band edges and the permittivity, and pydefect 0.10.1 for the correction"}, "notes": ["Only its likeliest places were calculated, so a lower one may have been missed. Only the nearest neighbours are listed, so longer bonds may be left out.", "The remaining notes are on the crystal's structure and ground state.", "r²SCAN puts Cu's and Ag's filled d levels too high, so such a compound's gap is typically 0.6 to 1.1 eV too narrow, and can close."], "caution": "Some of these results are doubtful; see the notes after them.", "structure": {"cell": {"a": 5.681, "c": 11.296}, "sites": [["Ag", "2a", 0, 0, 0], ["Cu", "2b", 0, 0, 0.5], ["In", "4d", 0, 0.5, 0.25], ["S", "8i", 0.2316, 0.2316, 0.3803]], "relaxed_in": "r²SCAN", "starting_structure": "a calculated one from the Alexandria database"}, "values": {"host_band_gap_eV": 1.08, "stable_charges": [0], "further_charges_may_be_stable": true, "transition_levels": [], "formation_energy_with_fermi_level_at_valence_band_top_eV": {"0": 1.73}, "formation_energy_with_fermi_level_in_mid_gap_eV": 1.73, "growth_for_these_energies": {"favours_the_defect": "most", "chemical_potentials_from_elements_at_0_K_eV": {"S": -0.08}, "in_equilibrium_with": ["the phases into which the crystal would decompose, in its place", "solid AgInS₂ from the Materials Project", "solid CuInS₂ from the Materials Project", "solid Cu₂InS₃ from Alexandria", "solid AgCuIn₁₀S₁₆ from the Materials Project"]}, "opposite_growth": {"chemical_potentials_from_elements_at_0_K_eV": {"S": -0.69}, "in_equilibrium_with": ["the phases into which the crystal would decompose, in its place", "elemental Ag", "solid AgInS₂ from the Materials Project", "solid AgIn₅S₈ from the Materials Project"], "adds_to_formation_energy_eV": 0.6}}, "ground_state": {"method": "r²SCAN", "program": "our DFT code", "energy_above_hull_meV_per_atom": 6, "magnetic_order": "none"}, "notes_on_the_results": {"notes": ["Charges from 0 to −2 were calculated, in a supercell of 48 atoms whose images lie 10.6 Å apart. There, at one mean-value k-point, away from Γ, VASP relaxed ten defect structures with PBEsol, and then, with r²SCAN, the best at each charge that the defect held. A relaxation stops, often at its first step in the second functional, once it is predicted to gain under 4 meV more in the first or 8 meV in the second, and that gain is counted. One that runs out of steps may have up to 50 meV left. The size correction (after Kumagai and Oba) uses a static permittivity of 9.9 to 11.2 by axis, from our DFT code's perturbation theory with r²SCAN. That functional gives this crystal a direct gap of only 0.31 eV, so the permittivity is a rough one, from a coarse k-mesh that avoids the points of high symmetry.", "Aligned by the mean electrostatic potential, HSE06's valence-band top lies 0.63 eV below r²SCAN's, and its conduction-band bottom 0.13 eV above r²SCAN's, whose gap is 0.32 eV with the supercell's settings. Unless it is said below, a deep level stays put while those edges move, so its depth changes by that edge's shift.", "The defect is neutral at every Fermi level, with no level in the gap.", "At a charge of 0, it has 1 S at 2.09 Å and 1 In at 2.42 Å, and one S atom has moved 1.0 Å away from it.", "These energies put the crystal 6 meV per atom above its competing phases of other formulas, which is within the functional's error, so it is taken as level with them, which narrows the chemical potentials' range or fixes them. From its element at 0 K, whatever else that would form, it costs 0.08 eV less.", "No run was made at a positive charge, since the search stops where PBEsol shows no level of the defect's own for more holes, so such a state isn't ruled out.", "With the Fermi level at the valence-band top, the formation energy is 3.83 eV at a charge of −1 and 5.59 eV at −2. By these runs those charges are never stable, and in a larger cell the defect may not keep them."], "on_the_method": {"known_error": "This sort of defect wasn't checked systematically, but donors' levels deeper than 0.1 eV were 0.4 eV from measured ones on average, and anion vacancies' 0.6 eV; formation energies were 0.5 eV off for Schottky and Frenkel pairs, nearly all in halides, and a like calculation of neutral oxygen vacancies was 0.8 eV off."}}, "run_times": {"this_property": ["Our DFT code, r²SCAN single point (8 atoms, 75 k-points): 7 s on 4 vCPUs (AMD EPYC).", "Our DFT code, HSE06 single point (8 atoms, 75 k-points): 29 s on 16 vCPUs (AMD EPYC).", "Our DFT code, r²SCAN single point with band energies (8 atoms, 5×5×5 k-mesh, bands at 4 k-points): 8 s on 4 vCPUs (AMD EPYC).", "Our DFT code, r²SCAN DFPT permittivity and Born charges with their ground state (8 atoms, 75 k-points): 9.4 min on 4 vCPUs (AMD EPYC).", "Our DFT code, r²SCAN DFPT Γ-point phonons with their ground state (8 atoms, 75 k-points): 7.6 min on 16 vCPUs (AMD EPYC).", "pydefect, finite-size charge corrections, 7 runs: 1 to 3 s each on 4 vCPUs (AMD EPYC), summing to 14 s.", "Its runs, timed or not, include those on the perfect crystal, and any on an element, but not those behind its hull of competing phases."]}}